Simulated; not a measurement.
{"formula": "Cr2S3", "space_group": "R-3", "property": "refractive index and optical absorption", "method": {"name": "r²SCAN by independent particles, moved to HSE06's gap, without excitons, local fields, phonons or spin–orbit coupling", "program": "dft", "known_error": "We have no test on magnets, and in our tests on 54 other crystals with direct gaps over 1.2 eV, it missed the refractive index measured below the gap by 3% on average."}, "notes": ["In a magnet one shift for all transitions is crude, and those within an ion's own shell, which colour many such crystals, are missing.", "HSE06 can open a false gap in a magnetic chalcogenide, pnictide or intermetallic compound of V, Cr, Fe, Co or Ni that is really a metal, or make a real gap far too wide: in one of our tests three times the measured one.", "The onsets share the error of HSE06's gap. In our tests on 44 magnetic insulators of 3d metals, HSE06 missed the measured gap, mostly an edge of absorption, by 0.7 eV on average, and was usually too wide.", "The remaining notes are on the crystal's structure and ground state.", "r²SCAN can choose the wrong magnetic order, or give one to a crystal that really has none."], "caution": "Some of these results are doubtful; see the notes after them.", "values": {"refractive_index_at_long_wavelengths": 3.28, "electronic_permittivity": 10.7, "refractive_index_at_589_nm": 3.8, "refractive_index_at_589_nm_by_polarisation": {"across c": 3.82, "along c": 3.76}, "birefringence_at_long_wavelengths": 0.021, "birefringence_at_589_nm": 0.053, "abbe_number": null, "onset_of_direct_absorption_at_1_per_μm_eV": 1.41, "onset_above_band_gap_eV": 0.07, "onset_of_direct_absorption_at_10_per_μm_eV": 1.96, "direct_absorption_at_589_nm_per_μm": 16, "efficiency_of_an_ideal_solar_cell_0.5_μm_thick_by_direct_absorption_percent": 31.1}, "structure": {"cell": {"a": 5.957, "c": 16.807}, "sites": [["Cr", "3a", 0, 0, 0], ["Cr", "3b", 0, 0, 0.5], ["Cr", "6c", 0, 0, 0.1735], ["S", "18f", 0.0058, 0.3247, 0.0867]], "relaxed_in": "r²SCAN", "starting_structure": "a calculated one from the Materials Project"}, "ground_state": {"method": "r²SCAN", "program": "dft", "energy_above_hull_meV_per_atom": 0, "magnetic_order": "ferrimagnetic", "kind_of_order_is_decided_in_this_method": false}, "notes_on_the_results": {"notes": ["Every transition is moved up by 0.52 eV, which makes the least direct gap 1.40 eV, as in HSE06. The band gap in HSE06 is 1.34 eV, and without a phonon or the flip of a spin nothing is absorbed between the two.", "The transition across r²SCAN's least direct gap, at Γ, is allowed: its Kane energy 2|p|²/m is 1.2 eV, as a mean over polarisations (0.96 across c and 1.8 along c). Several states lie at each end, and the Kane energy is summed over those at one end.", "Up to 8 eV, the mean ε₂, smoothed, has a peak of 12 at 3.0 eV.", "Light of 589 nm lies above the direct gap, so the index there is the real part of a complex one, which we haven't tested and which can change fast with the wavelength. The mean index rises by 0.3538 from 656 to 486 nm, for an Abbe number of 7.9, which doesn't count, since the crystal absorbs at or near those wavelengths.", "Sunlight (AM1.5G) offers 35.1 mA/cm² above the band gap of 1.34 eV, of which a film 500 nm thick on a mirror, with no reflection at its front, absorbs 32.4. With only the radiative loss of a perfect absorber with that gap, a film's efficiency would be 31.1%.", "The remaining notes are on the crystal's structure and ground state.", "The magnetic order is undecided, since the runs disagree on how the lowest states rank. Its opposed Cr moments are equal, as in an antiferromagnet, and it counts as ferrimagnetic only because no symmetry relates their sites.", "Against the structure on which the magnetic orders were first compared, the lowest one's relaxation strains the crystal by up to 1.1% and shifts atoms by up to 0.08 Å.", "Without a U, the gap in r²SCAN of a compound with moments on an open d shell can be several times too narrow."]}, "run_times": {"this_property": ["HSE06 single point with band energies (10 atoms, 50 k-points, bands at 3 k-points, spin-polarised): 76 s on 16 vCPUs (AMD EPYC).", "r²SCAN single point with independent-particle optics, 2 runs (10 atoms, 6×6×6 k-mesh, spin-polarised): 39 s (1 k-point for the optics, 35 empty bands) and 10 min (56 empty bands) on 4 vCPUs.", "Together these used 64 vCPU-minutes."]}}